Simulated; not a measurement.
{"property": "binding of a point defect to a dislocation", "host": "GaN", "host_structure": "wurtzite", "dislocation": "perfect basal screw dislocation", "burgers_vector": "1/3⟨11-20⟩, 3.18 Å long", "line": "⟨11-20⟩", "form": "shuffle set, in the middle of a six-membered ring (rings as seen along the line)", "defect": "F in place of N", "series": ["Substitutes for N, and its vacancy, at the perfect basal screw dislocation (shuffle set) in GaN, by defect", "F in place of N at the dislocations of GaN, by dislocation"], "definition": "The defect's energy in the perfect crystal less that at its best place found at the core, each over the same cell without it, so that a positive value means attraction. The defect is defined by the atoms added and removed, and may take any shape. The main value has the Fermi level at the middle of each method's own gap, and on each side the charge that HSE06 makes stable there, among those found. The cores' own bands keep their filling.", "cell": "A periodic cell of 576 atoms, 12.7 Å long along the line, has two straight dislocations of opposite sign. Each lies 16 Å from the nearest other, and the cell was strained to cancel its mean stress, except along the line. They were begun undissociated, and the cell is too small for widely split partials. One dislocation takes the defect.", "method": "Plane-wave PAW DFT in our DFT code, at 0 K, with no vibrations or spin–orbit coupling. Every run has a cutoff of 330 eV (the middle of its fade, and below the program's default for many elements) and Gaussian smearing of 0.01 eV. r²SCAN relaxed the structures, at its own lattice. The values in HSE06 and a dielectric-dependent r²SCAN hybrid (18.4% exact exchange, which is 1/ε∞ in r²SCAN) are single points on those. Each supercell's energy follows our DFT code's search for lower electronic states, magnetic ones included. The reference is a perfect supercell of 576 atoms with the same length along the line. Forces are under 0.02 eV/Å, at the k-point (¼, ¼, ¼). Charged cells have Kumagai and Oba's correction, with r²SCAN's static permittivity (a mean of 9.9), and the two cells are aligned by the potential at the atoms farthest from the cores. A charge counts only where our own test finds its carriers bound to the defect, and not spread through the cell or along a core. A carrier that only a hybrid's own relaxation would trap is missed.", "search": "At the core the learned potential PET-MAD made 58 relaxations, from unlike sites and from random leaps. At each charge of the main search another learned potential relaxed 38 starts. DFT relaxed 17 structures: the lowest of those and some sites picked for their strain or bonding, and at other charges its own lowest and some with a bond opened. The perfect crystal was searched likewise, with 11 in DFT.", "known_errors": "This kind of calculation missed its small check against measurements. In Si, r²SCAN binds neutral O 44% and neutral B 90% more strongly than measured, and neutral Au 53% more weakly, though measurements average over sites. A weaker check of sites, mostly against images of nitride alloys, passed with 9 of 10: in eight cases in GaN, AlN and diamond (four from one experiment) r²SCAN puts the solute on the observed side of the core, as its size alone would, and in GaN it picks the dislocation that gathers more Al, but not the one that gathers more Mg. Binding energies in other hosts, and the charge levels, are unchecked. In 15 repeats, a cell with 1.8 times the atoms changed r²SCAN's binding by 0.025 eV (3%) on average, and by up to 0.08 eV (20%) for a charged dopant in GaAs. In 5, a longer line changed it by 0.016 eV (1%) on average. In 29 random cases, two searches from different seeds, one twice as wide and neither with exchanges of atoms, gave main values within 0.05 eV in 25. For a vacancy and an interstitial in SiC they differed by 0.6 and 0.7 eV (19 and 66%). In 6 cases the energy at some charge differed by over 0.1 eV, so the other charges and the levels are less sure. On 67 bindings in 14 semiconductors, r²SCAN in VASP differed by 0.024 eV (2%) on average, and at most by 0.18 eV (43%), for Cu in InP. That leaves out five in which VASP ended in another spin state, and those in which it gave no value. In 58 tests of r²SCAN, PBEsol and RPBE on small cells, these settings gave forces within 0.5% of those at 600 eV with the default cores.", "charge": {"at_the_core": 2, "in_the_perfect_crystal": 2}, "binding_energy_eV": {"r²SCAN": 1.4, "HSE06": 1.43, "dielectric-dependent r²SCAN hybrid": 1.52}, "agreement": "All find attraction. They span 0.12 eV, or 8% of their mean size.", "by_charge": {"+2": {"r²SCAN at the core": "3 Ga at 1.96–2.23 Å, 0.0 μB", "r²SCAN in the perfect crystal": "4 Ga at 2.19–2.30 Å, 0.0 μB", "binding_eV": {"r²SCAN": 1.4, "HSE06": 1.43}}, "+1": {"r²SCAN at the core": "2 Ga at 1.92–1.96 Å, 1.0 μB", "r²SCAN in the perfect crystal": "3 Ga at 2.05–2.06 Å, 1.0 μB", "binding_eV": {"r²SCAN": 2.03}}, "0": {"r²SCAN at the core": "2 Ga at 1.88–1.90 Å, 0.0 μB", "r²SCAN in the perfect crystal": "3 Ga at 1.92–2.26 Å, 0.0 μB", "binding_eV": {"r²SCAN": 2.62, "HSE06": 2.66}}, "−2": {"r²SCAN at the core": "leaves electrons in a band", "r²SCAN in the perfect crystal": "leaves electrons in a band"}}, "charge_levels": {"about": "Transitions between the charges that count, in eV above the perfect crystal's valence edge, so with no shallow, hydrogen-like ones. HSE06 has only the charges that r²SCAN makes stable in or near its gap, at the core or in the crystal. The core's are given only within the window in which the clean core stays neutral, as judged by the clean array's bands and by opening a bond to trap two carriers, with like trials of one. Here it's narrowed by a deeper trap, which separate runs found by relaxing a guest's charged form without the guest.", "r²SCAN": {"crystal's_gap": 2.37, "in_the_perfect_crystal": {"+2/0": 2.11}, "window": [0.16, 2.15], "at_the_core": {"+2/0": 1.5}, "binding_eV_with_the_Fermi_level_at_the_window's_ends": [1.4, 2.62]}, "HSE06": {"crystal's_gap": 3.21, "in_the_perfect_crystal": {"+2/0": 2.69}, "window": [0.24, 2.98], "at_the_core": {"+2/0": 2.07}, "binding_eV_with_the_Fermi_level_at_the_window's_ends": [1.43, 2.66]}}, "by_place": {"about": "r²SCAN's binding at each unlike place that it relaxed, with the charge 0 there and in the perfect crystal. It leaves out 4 where the defect didn't hold that charge or the other dislocation changed, which may be lower.", "columns": ["x from the core's middle (Å)", "y", "the clean site's volume (% over the crystal's)", "nearest atoms", "binding (eV)"], "rows": [[1.2, 0.7, 3.2, "2 Ga at 1.88–1.90 Å", 2.62], [0.7, 1.4, 3.2, "2 Ga at 1.89–1.90 Å", 2.54], [2.3, -1.7, -1.8, "3 Ga at 1.97–2.32 Å", 1.83]]}, "structures_in_r²SCAN": {"about": "Of the main states. Atoms are given in Å from the guest, with z along the line, and at the core y normal to (0001). The crystal's nearest neighbours are 1.95 Å apart. A Löwdin charge depends on its basis, and suits only a comparison of the two places.", "clean_core": {"period_ang": 3.18, "in_6.37_ang_of_line": {"rings_of_3_4_5_or_7_atoms": {}, "atoms_without_their_four_usual_neighbours": {}}, "shortest_and_longest_bonds_ang": {"Ga–N": [1.9, 2.14]}, "least_and_greatest_bond_angle_deg": [91, 130]}, "at_the_core": {"ang_from_the_core's_middle": 1.8, "clean_site's_Voronoi_volume_percent_over_the_crystal's": 2.6, "clean_site's_neighbours": {"Ga": 4}, "electron's_potential_energy_at_the_clean_site_over_the_far_atoms'_eV": 0.08, "nearest_atoms": "3 Ga at 1.96–2.23 Å", "ang_off_its_site": 0.4, "host_atoms_that_moved_over_0.3_bonds": 1, "Lowdin_charge_e": -0.41, "moment_added_to_the_cell_muB": 0.0, "charge_correction_eV": 0.37, "atoms": ["F 0.00 0.00 0.00", "Ga -1.18 0.89 1.28", "Ga -0.17 -2.05 -0.02", "Ga 1.92 0.91 0.68", "N 2.58 0.19 -0.99", "N -0.10 0.18 2.85", "N -1.17 2.65 0.35", "N 1.67 -2.43 0.33", "N -1.14 -2.42 1.55", "N -2.93 0.17 1.01", "Ga -1.42 1.01 -2.57", "N -1.13 -2.38 -1.65", "Ga 1.65 0.84 -2.61", "N -0.03 0.16 -3.33", "Ga 2.61 -1.78 -1.22", "N 1.62 2.76 1.21", "N 2.69 0.16 2.22"]}, "in_the_perfect_crystal": {"nearest_atoms": "4 Ga at 2.19–2.30 Å", "ang_off_its_site": 0.02, "host_atoms_that_moved_over_0.3_bonds": 0, "Lowdin_charge_e": -0.41, "moment_added_to_the_cell_muB": 0.0, "charge_correction_eV": 0.38, "atoms": ["F 0.00 0.00 0.00", "Ga 1.04 0.70 -1.80", "Ga 1.04 0.70 1.80", "Ga -2.09 0.70 0.00", "Ga 0.00 -2.30 0.00", "N 0.92 2.57 -1.59", "N 0.92 2.57 1.59", "N -1.84 2.57 0.00", "N 2.76 -0.03 -1.58", "N -0.01 -0.03 -3.19", "N -0.01 -0.03 3.19", "N 2.76 -0.03 1.59", "N -2.76 -0.03 1.60", "N -2.76 -0.03 -1.60", "N 0.92 -2.61 1.60", "N 0.93 -2.61 -1.60", "N -1.86 -2.61 0.00", "Ga 0.00 3.22 0.00"]}}, "run_times": ["r²SCAN relaxation of the host alone in the dipole's cell, with a search for lower electronic states, in our DFT code (576 atoms): 417 s on 32 vCPUs (AMD EPYC).", "a search of a defect's sites and shapes, with the learned potential PET-MAD, 2 runs (576 atoms): 304 to 389 s each on 16 vCPUs (AMD EPYC).", "r²SCAN relaxation of the defect in the dipole's cell, with a search for lower electronic states, in our DFT code, 17 runs (576 atoms): 28 to 76 s each on one H100.", "relaxations with a learned potential, and not DFT, 8 runs (576 atoms): 6 to 16 s each on one shared H100.", "r²SCAN relaxation of the host after the guest has left, in the dipole's cell, with a search for lower electronic states, in our DFT code (576 atoms): 33 s on one H100.", "HSE06 single point of the defect in the dipole's cell, with a search for lower electronic states, in our DFT code, 2 runs (576 atoms): 62 to 63 s each on one H100.", "HSE06 single point of the host alone in the dipole's cell, with a search for lower electronic states, in our DFT code (576 atoms): 57 s on one H200.", "r²SCAN relaxation of carriers that the clean core traps, in the dipole's cell, with a search for lower electronic states, in our DFT code, 4 runs (576 atoms): 450 to 2,179 s each on 32 vCPUs (AMD EPYC, Intel Xeon).", "dielectric-dependent r²SCAN hybrid single point of the defect in the dipole's cell, with a search for lower electronic states, in our DFT code (576 atoms): 76 s on one H100.", "dielectric-dependent r²SCAN hybrid single point of the host alone in the dipole's cell, with a search for lower electronic states, in our DFT code (576 atoms): 71 s on one H200.", "r²SCAN relaxation of the host alone in the perfect supercell, with a search for lower electronic states, in our DFT code (576 atoms): 513 s on 32 vCPUs (AMD EPYC).", "r²SCAN relaxation of the defect in the perfect supercell, with a search for lower electronic states, in our DFT code, 11 runs (576 atoms): 29 to 76 s each on one H100.", "HSE06 single point of the defect in the perfect supercell, with a search for lower electronic states, in our DFT code, 2 runs (576 atoms): 62 s each on one H100.", "HSE06 single point of the host alone in the perfect supercell, with a search for lower electronic states, in our DFT code (576 atoms): 57 s on one H200.", "dielectric-dependent r²SCAN hybrid single point of the defect in the perfect supercell, with a search for lower electronic states, in our DFT code (576 atoms): 76 s on one H100.", "dielectric-dependent r²SCAN hybrid single point of the host alone in the perfect supercell, with a search for lower electronic states, in our DFT code (576 atoms): 70 s on one H200."]}